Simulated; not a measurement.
{"formula": "Ti3Rh4Zn", "space_group": "P4/mmm", "property": "orbital make-up of the electronic states", "method": {"name": "r²SCAN, with Löwdin's projections of the states", "program": "our DFT code", "known_error": "In our tests on 61 crystals, our DFT code and VASP agreed within 0.05 eV on a centre and 1 point on a share nine times in ten, but another choice of orbitals often changes a share by 10 to 60% of itself, and typically moves a centre by 0.1 eV, or by 0.3 for an early metal's d and 0.7 for a metal's p."}, "notes": ["Our DFT code projects the states on free atoms' orbitals, made orthogonal by Löwdin's method, and our own script averages over energy, so counts and shares are approximate.", "A shell's centre is the mean energy of the middle 80% of its filled states, over all its element's atoms, and its marks are the means around their 10% and 90% points. Its count includes its share of the bonds, so a formally empty shell has one too.", "In our tests against measurement (in arXiv:1505.05245 and arXiv:2007.11150), r²SCAN put the d states of Zn and Cd 1.6 to 3.2 eV too high.", "Energies are from the Fermi level, and states are counted down to −12 eV, or −17 for Ti 3d and Zn 3d. A shell may have gaps between its marks, so its centre is a mean and needn't be a level. Weight in a distant band can pull a mark far out, and the centre too.", "Densities of states are of both spins, and are converged to about 5%, except beside narrow peaks and in dips. Those at the Fermi level are averaged over about 0.1 eV, so beside a steep edge they take in its tail.", "The rest of the states lies in shells that aren't named, such as most elements' outer s, or in no orbital, as between the atoms. Most metals' empty p shells aren't projected on, so their neighbours' counts and shares take in part of that weight."], "structure": {"cell": {"a": 4.374, "c": 5.992}, "sites": [["Ti", "1a", 0, 0, 0], ["Ti", "1b", 0, 0, 0.5], ["Ti", "1c", 0.5, 0.5, 0], ["Rh", "4i", 0, 0.5, 0.2469], ["Zn", "1d", 0.5, 0.5, 0.5]], "relaxed_in": "r²SCAN", "starting_structure": "a calculated one from the Alexandria database"}, "values": {"filled_shells": {"Ti 3d": {"electrons_per_atom": 2.8, "centre_eV": -3.05, "lower_mark_eV": -5.1, "upper_mark_eV": -0.5}, "Rh 4d": {"electrons_per_atom": 8.4, "centre_eV": -3.5, "lower_mark_eV": -5.1, "upper_mark_eV": -1.9}, "Zn 3d": {"electrons_per_atom": 10.0, "centre_eV": -7.49, "lower_mark_eV": -7.6, "upper_mark_eV": -6.8}}, "states_at_the_fermi_level_per_eV_per_atom": 0.84, "mean_states_per_eV_per_atom_in_ranges_from_the_fermi_level": {"−1.5 to 0 eV": 0.38, "−0.3 to 0 eV": 0.64, "0 to 0.3 eV": 1.1, "0 to 1.5 eV": 1.43}, "shares_at_the_fermi_level_percent": {"Ti 3d": 49, "Rh 4d": 39, "the rest": 12}, "states_at_the_fermi_level_per_eV_per_atom_of_its_element": {"Ti 3d": 1.11, "Rh 4d": 0.66, "Zn 3d": 0.007}}, "ground_state": {"method": "r²SCAN", "program": "our DFT code", "energy_above_hull_meV_per_atom": 33, "magnetic_order": "none"}, "notes_on_the_results": {"notes": ["Within 1.5 eV of the Fermi level the density of states, per eV and atom and averaged over about 0.1 eV, is highest (1.77) at +0.60 eV. Within 1.5 eV of the Fermi level it is lowest (0.16) at −0.60 eV."]}, "run_times": {"this_property": ["Our DFT code, r²SCAN single point with density of states (8 atoms, 384 k-points, 2,475-point k-mesh for the density of states): 41 s on 4 vCPUs (AMD EPYC)."]}}